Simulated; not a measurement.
{"formula": "C8H24O12Si8", "space_group": "R-3", "property": "refractive index and optical absorption", "method": {"name": "r²SCAN+rVV10 by independent particles, moved to HSE06's gap, without excitons, local fields, phonons or spin–orbit coupling", "program": "dft", "known_error": "In our tests on three crystals of molecules or rare-gas atoms the refractive index was 6 to 9% too high, partly because their relaxed cells are denser than the measured ones."}, "notes": ["The onsets rest on HSE06's gap, which is too narrow in such crystals, and leave out excitons, which lower a real edge and so take back much of that error, or reverse it. In our two tests, that gap lay 0.3 and 0.4 eV above the measured edge of absorption.", "The remaining notes are on the crystal's structure and ground state.", "In a crystal of molecules, the gap in r²SCAN+rVV10 was typically 35 to 45% narrower than by G₀W₀ in our tests."], "structure": {"cell": {"a": 12.199, "c": 12.738}, "sites": [["H", "18f", 0.0129, 0.2775, 0.1717], ["H", "18f", 0.018, 0.9267, 0.6129], ["H", "18f", 0.0266, 0.249, 0.5007], ["H", "18f", 0.0357, 0.611, 0.0495], ["Si", "6c", 0, 0, 0.2127], ["Si", "18f", 0.0156, 0.7987, 0.0708], ["C", "6c", 0, 0, 0.3567], ["C", "18f", -0.0041, 0.3017, 0.5502], ["O", "18f", 0.0173, 0.884, 0.1696], ["O", "18f", 0.0836, 0.5326, 0.6601]], "relaxed_in": "r²SCAN+rVV10", "starting_structure": "a measured one from the Crystallography Open Database"}, "values": {"refractive_index_at_long_wavelengths": 1.51, "electronic_permittivity": 2.28, "refractive_index_at_589_nm": 1.52, "birefringence_at_long_wavelengths": 0.001, "birefringence_at_589_nm": 0.001, "abbe_number": 75, "onset_of_direct_absorption_at_1_per_μm_eV": 7.96, "onset_above_band_gap_eV": 0.52, "onset_of_direct_absorption_at_10_per_μm_eV": 9.18, "direct_absorption_at_589_nm_per_μm": 0, "efficiency_of_an_ideal_solar_cell_0.5_μm_thick_by_direct_absorption_percent": 0.0}, "ground_state": {"method": "r²SCAN+rVV10", "program": "dft", "energy_above_hull_meV_per_atom": 20, "magnetic_order": "none"}, "notes_on_the_results": {"notes": ["Every transition is moved up by 1.24 eV, which makes the least direct gap 7.44 eV, as in HSE06. That is also its band gap.", "The transition across r²SCAN+rVV10's least direct gap, at Γ, is forbidden or nearly so: its Kane energy 2|p|²/m is under 0.01 eV. The first transition at that point whose mean Kane energy is 1 eV or more lies 0.48 eV higher.", "Direct absorption that is under 1 per μm, but can still matter in a thick piece, begins at the least direct gap of 7.44 eV.", "The polarisations' onsets lie close together: their spread, from where one reaches 1 per μm to where all do, is 0.07 eV.", "Up to 14 eV, the mean ε₂, smoothed by 0.1 eV, has a peak of 3.4 at 12.1 eV."]}, "run_times": {"this_property": ["HSE06 single point with band energies (52 atoms, 3×3×3 k-mesh, bands at 3 k-points): 32 s on 16 vCPUs (AMD EPYC).", "r²SCAN+rVV10 single point with independent-particle optics (52 atoms, 54 k-points, 218 bands, k·p interpolation between the k-points): 34 s on 16 vCPUs (AMD EPYC).", "r²SCAN+rVV10 single point with independent-particle optics (52 atoms, 54 k-points, 1 k-point for the optics, 93 empty bands): 21 s on 16 vCPUs (AMD EPYC).", "Together these used 23 vCPU-minutes."]}}